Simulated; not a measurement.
{"molecule": "VO(OiPr)", "what": "How isopropoxooxovanadium ionises, takes up an electron and breaks into ions, in the gas", "formula": "C3H7O2V", "ligands": {"OiPr": "isopropoxo"}, "about": "Each species is calculated as one molecule in vacuum, in its lowest form found. Molecules are chosen to fill series, and some have never been made.", "series": ["The ions of V(O)X, in the gas", "The ions of VO(OiPr)ₙ, in the gas", "Ions by the loss of O from V(O)X, in the gas", "Ions by the loss of O from VO(OiPr)ₙ, in the gas", "Ions by the loss of X from V(O)X, in the gas", "Ions by the loss of OiPr from VO(OiPr)ₙ, in the gas"], "method": {"program": "PySCF 2.15.1, with density fitting. Our own code converges most of its orbitals, by direct minimisation, moves the atoms, and does some of its sums in a faster order.", "structures": "Relaxed in ωB97X-D3(BJ) and def2-TZVP (def2-SVP on C and H past 12 atoms), with core potentials beyond Kr, and with diffuse s and p functions for an anion. Differences of its forces gave the harmonic vibrations. Hirshfeld's charges and spins rest on spherical, spin-restricted Hartree–Fock atoms in their ground configurations, with fractional fillings.", "search": "A neutral's shapes, conformers and spins were searched with the learned potential OrbMol-v2, and then with DFT. Each ion was relaxed in its likely spins, first in def2-SVP, from the neutral's structure, from forms that the potential proposed and, with up to 8 atoms, from stretched and bent ones. It's the lowest form that any start reached, even if its bonds changed. Other isomers weren't searched for, and may lie lower.", "energies": "Differences of single points on those structures, with all electrons and scalar relativity (X2C), in x2c-TZVPPall with diffuse s, p and d functions (on H, x2c-TZVPall with a diffuse s). Each electronic state is the lowest found in ωB97X-D3(BJ), and the other methods start from it. Open shells are unrestricted, and so is a singlet where that was found to lower it. The main method is ωB97M-V, whose VV10 term is added after convergence, and B2GP-PLYP is a double hybrid. Each species has the spin that is lowest in ωB97M-V, unless all three other functionals put another lower. PBE0, and r²SCAN more so, tend to spread a hole or an extra electron too widely, which makes such ions too stable. An anion counts only if it holds its electron, in ωB97M-V and at its own structure, since the energy of one that doesn't depends on the basis.", "CCSD(T)": "On BHandHLYP's determinant of the same state, in x2c-QZVPPall with diffuse s to f functions (on H, x2c-TZVPPall with diffuse s and p). The empty orbitals are cut to the natural ones with fillings over about 10⁻⁴, and MP2 adds the rest. The valence is correlated, with the outer core of groups 1 to 12 and the filled d shell of groups 13 and 14. It isn't extrapolated to a complete basis.", "shared_terms": "Every method's value includes the same spin–orbit shift, from two-component X2C with Boettger's screening, in a split-valence basis, with 30% exact and 70% non-collinear Slater exchange, whose spin part is scaled where a transition metal's spin would otherwise change. In tests that scaling itself lowered a state by up to 0.14 eV (2% of an ionisation energy), and which states had it isn't recorded. The shift can also miss much of a degenerate level's lowering, which matters most in small radicals of heavy metals. Adiabatic values and thresholds are for 0 K, with the same unscaled zero-point energies. Vertical ones have none. An affinity is positive where the anion lies below the neutral.", "neutrals_whose_search_was_refined_in_PBE0-D3(BJ)_in_dft": ["OiPr"]}, "checks_against_measurements": ["On 24 measured vertical ionisation energies of transition metals' compounds (d⁰ and d¹⁰ halides and oxides, metallocenes and two carbonyls), ωB97M-V is off by a mean of 0.22 eV (2.3%), which passes the limit of 5% that was set beforehand, as do its trends. It had no case like this one, so this counts as unchecked.", "On 23 measured adiabatic ionisation energies of transition metals' compounds (small oxides, carbonyls, Cp compounds and three monofluorides), ωB97M-V is off by a mean of 0.22 eV (2.9%), which passes the limit of 5% that was set beforehand, as do its trends. It had no case like this one, so this counts as unchecked.", "On 36 measured adiabatic electron affinities of transition metals' compounds (mostly oxides and carbonyls, with only two halides), ωB97M-V is off by a mean of 0.20 eV (9.8%), which passes the limit of 12% that was set beforehand, as do its trends. It had no case like this one, so this counts as unchecked.", "On 14 measured vertical detachment energies (two thirds of them of metal halides' closed-shell anions), ωB97M-V is off by a mean of 0.13 eV (2.7%), but that is too few to judge. It gave no value for 1 more. Its mean signed error is -2.0%, and its largest is 0.22 eV. Its differences between related molecules are 17% off, and 5 of the 5 that are clearly not zero have the right sign. The other methods' mean errors are PBE0-D3(BJ) 11.1% on 14, r²SCAN-D4 15.0% on 14, B2GP-PLYP-D3(BJ) 5.4% on 14, CCSD(T) 1.2% on 14.", "On 16 measured thresholds of dissociative ionisation (of halomethanes, three hydrides and three carbonyls), ωB97M-V is off by a mean of 0.25 eV (2.1%), which passes the limit of 3% that was set beforehand, as do its trends. It had no case like this one, so this counts as unchecked.", "Vertical affinities and the other thresholds have no check of their own."], "check_of_the_search": "120 of these molecules, of up to 25 atoms, were drawn at random and calculated again from other starts, with twice the search. Of 63 main-group ones, 59 kept their ionisation energies and adiabatic affinity within 0.05 eV (about 0.5% of an ionisation energy), and in 1 a value changed by over 0.2 eV or only one search found the ion. Of 57 with a transition metal, 54 kept their ionisation energies and adiabatic affinity within 0.05 eV (about 0.5% of an ionisation energy), and in none a value changed by over 0.2 eV or only one search found the ion.", "check_in_a_second_code": "Psi4 1.11 repeated ωB97M-V's single points for 56 small molecules drawn at random, from its own first guess and with no search for the electronic state. Of 99 adiabatic ionisation energies and affinities, 88 agree within 0.02 eV (about 0.2% of an ionisation energy, or 1% of an affinity), and 9 differ by over 0.1 eV. In 8 of those Psi4's total energies are the higher, as they would be if it stopped in a higher state. The median difference is 0.3 meV. ", "doubts": ["Some of these results are doubtful; see the notes after them."], "ionisation": {"vertical_ionisation_energy": {"eV": {"ωB97M-V": 8.37, "PBE0-D3(BJ)": 8.24, "r²SCAN-D4": 7.82, "B2GP-PLYP-D3(BJ)": 7.96, "CCSD(T)": 8.0}, "agreement": "They agree on its sign, and span 0.55 eV (7% of ωB97M-V's).", "of_which_eV": {"spin–orbit": 0.0}}, "adiabatic_ionisation_energy": {"eV": {"ωB97M-V": 7.63, "PBE0-D3(BJ)": 7.52, "r²SCAN-D4": 7.11, "B2GP-PLYP-D3(BJ)": 7.14, "CCSD(T)": 7.27}, "agreement": "They agree on its sign, and span 0.52 eV (7% of ωB97M-V's).", "of_which_eV": {"zero-point": 0.02, "spin–orbit": 0.0}}, "the_ion's_relaxation_from_the_neutral's_structure_in_ωB97M-V_eV": -0.77, "the_orbital_that_is_emptied_in_ωB97M-V": {"percent_on": {"V 3d": 93, "O 2p": 4}, "rms_radius_Å": 1.0, "without_that_electron_it_is_a": "doublet"}}, "attachment": {"vertical_electron_affinity": {"eV": {"ωB97M-V": 1.07, "PBE0-D3(BJ)": 1.23, "r²SCAN-D4": 1.32, "B2GP-PLYP-D3(BJ)": 1.06, "CCSD(T)": 1.18}, "agreement": "They agree on its sign, and span 0.26 eV (24% of ωB97M-V's).", "of_which_eV": {"spin–orbit": 0.0}}, "adiabatic_electron_affinity": {"eV": {"ωB97M-V": 1.26, "PBE0-D3(BJ)": 1.38, "r²SCAN-D4": 1.52, "B2GP-PLYP-D3(BJ)": 1.22, "CCSD(T)": 1.37}, "agreement": "They agree on its sign, and span 0.30 eV (24% of ωB97M-V's).", "of_which_eV": {"zero-point": 0.04, "spin–orbit": 0.0}}, "anion's_vertical_detachment_energy": {"eV": {"ωB97M-V": 1.38, "PBE0-D3(BJ)": 1.49, "r²SCAN-D4": 1.48, "B2GP-PLYP-D3(BJ)": 1.31, "CCSD(T)": 1.43}, "agreement": "They agree on its sign, and span 0.18 eV (13% of ωB97M-V's).", "of_which_eV": {"spin–orbit": 0.0}}, "the_ion's_relaxation_from_the_neutral's_structure_in_ωB97M-V_eV": -0.15, "the_extra_electron's_orbital_in_the_relaxed_anion_in_ωB97M-V": {"percent_on": {"V 4s": 55, "V 3d": 26, "O 2p": 7, "beyond the free atoms' filled and partly filled shells": 12}, "rms_radius_Å": 1.9, "without_that_electron_it_is_a": "triplet"}}, "breaking": {"a_threshold_is": "The least energy that an electron has to bring, for two parts at rest in their lowest forms. An ion can appear later than that, since no barrier or rate of breaking is calculated, and attachment happens only at the molecule's resonances, which aren't calculated either. A negative threshold means that the step gives out energy. To break a bond into neutrals or an ion pair, an electron usually has to excite the molecule first, which can take several eV more than the energy given. Only the breaks that are listed were calculated, and another, such as one within a ligand or the loss of H2 or HX, may need less.", "breaks": [{"parts": [{"species": "V(OiPr)", "name": "isopropoxovanadium", "spins": {"V(OiPr)": "quintet", "V(OiPr)⁺": "quartet", "V(OiPr)⁻": "quartet"}, "in_ωB97M-V_eV": {"adiabatic ionisation energy": 6.28, "adiabatic electron affinity": 0.79}}, {"species": "O", "name": "oxygen atom", "spins": {"O": "triplet", "O⁺": "quartet", "O⁻": "doublet"}, "in_ωB97M-V_eV": {"adiabatic ionisation energy": 13.79, "adiabatic electron affinity": 1.47}}], "thresholds": [{"bond dissociation energy at 0 K": "VO(OiPr) → V(OiPr) + O", "eV": {"ωB97M-V": 6.36, "PBE0-D3(BJ)": 6.18, "r²SCAN-D4": 6.47, "B2GP-PLYP-D3(BJ)": 6.69, "CCSD(T)": 6.71}, "agreement": "They agree on its sign, and span 0.53 eV (8% of ωB97M-V's).", "of_which_eV": {"zero-point": -0.09, "spin–orbit": 0.0}}, {"dissociative ionisation": "e⁻ + VO(OiPr) → V(OiPr)⁺ + O + 2 e⁻", "eV": {"ωB97M-V": 12.64, "PBE0-D3(BJ)": 12.53, "r²SCAN-D4": 12.8, "B2GP-PLYP-D3(BJ)": 12.89, "CCSD(T)": 12.95}, "agreement": "They agree on its sign, and span 0.42 eV (3% of ωB97M-V's).", "of_which_eV": {"zero-point": -0.08, "spin–orbit": 0.0}, "dissociation_energy_of_VO(OiPr)⁺_into_these_in_ωB97M-V_eV": 5.02}, {"dissociative ionisation": "e⁻ + VO(OiPr) → V(OiPr) + O⁺ + 2 e⁻", "eV": {"ωB97M-V": 20.15, "PBE0-D3(BJ)": 20.01, "r²SCAN-D4": 20.15, "B2GP-PLYP-D3(BJ)": 20.34, "CCSD(T)": 20.22}, "agreement": "They agree on its sign, and span 0.33 eV (2% of ωB97M-V's).", "of_which_eV": {"zero-point": -0.09, "spin–orbit": 0.0}, "dissociation_energy_of_VO(OiPr)⁺_into_these_in_ωB97M-V_eV": 12.52}, {"dissociative attachment": "e⁻ + VO(OiPr) → V(OiPr)⁻ + O", "eV": {"ωB97M-V": 5.57, "PBE0-D3(BJ)": 5.61, "r²SCAN-D4": 5.96, "B2GP-PLYP-D3(BJ)": 5.97, "CCSD(T)": 5.84}, "agreement": "They agree on its sign, and span 0.40 eV (7% of ωB97M-V's).", "of_which_eV": {"zero-point": -0.11, "spin–orbit": 0.0}, "dissociation_energy_of_VO(OiPr)⁻_into_these_in_ωB97M-V_eV": 6.83}, {"dissociative attachment": "e⁻ + VO(OiPr) → V(OiPr) + O⁻", "eV": {"ωB97M-V": 4.89, "PBE0-D3(BJ)": 4.82, "r²SCAN-D4": 4.98, "B2GP-PLYP-D3(BJ)": 5.31, "CCSD(T)": 5.32}, "agreement": "They agree on its sign, and span 0.50 eV (10% of ωB97M-V's).", "of_which_eV": {"zero-point": -0.09, "spin–orbit": 0.0}, "dissociation_energy_of_VO(OiPr)⁻_into_these_in_ωB97M-V_eV": 6.15}, {"ion pair": "e⁻ + VO(OiPr) → V(OiPr)⁺ + O⁻ + e⁻", "eV": {"ωB97M-V": 11.17, "PBE0-D3(BJ)": 11.16, "r²SCAN-D4": 11.31, "B2GP-PLYP-D3(BJ)": 11.52, "CCSD(T)": 11.56}, "agreement": "They agree on its sign, and span 0.40 eV (4% of ωB97M-V's).", "of_which_eV": {"zero-point": -0.08, "spin–orbit": 0.0}}]}, {"parts": [{"species": "VO", "name": "vanadium monoxide", "spins": {"VO": "quartet", "VO⁺": "triplet", "VO⁻": "triplet"}, "in_ωB97M-V_eV": {"adiabatic ionisation energy": 7.2, "adiabatic electron affinity": 1.14}}, {"species": "OiPr", "name": "isopropoxyl radical", "spins": {"OiPr": "doublet", "OiPr⁺": "singlet", "OiPr⁻": "singlet"}, "in_ωB97M-V_eV": {"adiabatic ionisation energy, to OiPr⁺ (rearranged)": 5.56, "adiabatic electron affinity": 1.72}, "notes": ["OiPr⁺ has 1 stretched or broken C–H bond (1.89 Å) and 1 new O–H contact at a bonding distance (0.98 Å).", "In the search's def2-SVP, the lowest form with the neutral's bonds is a triplet 4.2 eV higher, which may not be a minimum."]}], "thresholds": [{"bond dissociation energy at 0 K": "VO(OiPr) → VO + OiPr", "eV": {"ωB97M-V": 4.09, "PBE0-D3(BJ)": 3.8, "r²SCAN-D4": 3.78, "B2GP-PLYP-D3(BJ)": 4.08, "CCSD(T)": 4.22}, "agreement": "They agree on its sign, and span 0.44 eV (11% of ωB97M-V's).", "of_which_eV": {"zero-point": -0.1, "spin–orbit": 0.0}}, {"dissociative ionisation": "e⁻ + VO(OiPr) → VO⁺ + OiPr + 2 e⁻", "eV": {"ωB97M-V": 11.29, "PBE0-D3(BJ)": 11.25, "r²SCAN-D4": 11.38, "B2GP-PLYP-D3(BJ)": 11.3, "CCSD(T)": 11.49}, "agreement": "They agree on its sign, and span 0.24 eV (2% of ωB97M-V's).", "of_which_eV": {"zero-point": -0.09, "spin–orbit": 0.0}, "dissociation_energy_of_VO(OiPr)⁺_into_these_in_ωB97M-V_eV": 3.66}, {"dissociative ionisation": "e⁻ + VO(OiPr) → VO + OiPr⁺ (rearranged) + 2 e⁻", "eV": {"ωB97M-V": 9.65, "PBE0-D3(BJ)": 9.45, "r²SCAN-D4": 9.47, "B2GP-PLYP-D3(BJ)": 9.67, "CCSD(T)": 9.88}, "agreement": "They agree on its sign, and span 0.43 eV (4% of ωB97M-V's).", "of_which_eV": {"zero-point": -0.05, "spin–orbit": 0.0}, "dissociation_energy_of_VO(OiPr)⁺_into_these_in_ωB97M-V_eV": 2.02}, {"dissociative attachment": "e⁻ + VO(OiPr) → VO⁻ + OiPr", "eV": {"ωB97M-V": 2.95, "PBE0-D3(BJ)": 2.87, "r²SCAN-D4": 2.93, "B2GP-PLYP-D3(BJ)": 3.12, "CCSD(T)": 3.01}, "agreement": "They agree on its sign, and span 0.25 eV (8% of ωB97M-V's).", "of_which_eV": {"zero-point": -0.1, "spin–orbit": 0.0}, "dissociation_energy_of_VO(OiPr)⁻_into_these_in_ωB97M-V_eV": 4.21}, {"dissociative attachment": "e⁻ + VO(OiPr) → VO + OiPr⁻", "eV": {"ωB97M-V": 2.36, "PBE0-D3(BJ)": 2.17, "r²SCAN-D4": 2.11, "B2GP-PLYP-D3(BJ)": 2.31, "CCSD(T)": 2.39}, "agreement": "They agree on its sign, and span 0.28 eV (12% of ωB97M-V's).", "of_which_eV": {"zero-point": -0.15, "spin–orbit": 0.0}, "dissociation_energy_of_VO(OiPr)⁻_into_these_in_ωB97M-V_eV": 3.62}, {"ion pair": "e⁻ + VO(OiPr) → VO⁻ + OiPr⁺ (rearranged) + e⁻", "eV": {"ωB97M-V": 8.51, "PBE0-D3(BJ)": 8.52, "r²SCAN-D4": 8.62, "B2GP-PLYP-D3(BJ)": 8.71, "CCSD(T)": 8.67}, "agreement": "They agree on its sign, and span 0.20 eV (2% of ωB97M-V's).", "of_which_eV": {"zero-point": -0.05, "spin–orbit": 0.0}}]}], "notes": ["In ωB97M-V the lowest dissociative ionisation here is e⁻ + VO(OiPr) → VO + OiPr⁺ (rearranged) + 2 e⁻, at 9.65 eV. It's the lowest in the other methods too.", "Of the thresholds given, the lowest whose ion keeps its own bonds is e⁻ + VO(OiPr) → VO⁺ + OiPr + 2 e⁻, at 11.29 eV.", "In ωB97M-V the lowest dissociative attachment here is e⁻ + VO(OiPr) → VO + OiPr⁻, at 2.36 eV. It's the lowest in the other methods too."]}, "structures": [{"species": "VO(OiPr)", "spin": "triplet", "⟨S²⟩_in_ωB97M-V": 2.03, "spins_relaxed": ["singlet", "triplet"], "electronic_energies_of_other_low_spins_over_this_one_eV": {"singlet": {"ωB97M-V": 0.41, "PBE0-D3(BJ)": 0.33, "r²SCAN-D4": 0.21, "B2GP-PLYP-D3(BJ)": 0.34, "note": "This is a mixture of spins (⟨S²⟩ is 1.00 in ωB97M-V), so the pure singlet's gap may differ much. It's probably about twice as large."}}, "starts_relaxed": {"by the learned potential": 30, "by DFT": 5}, "in_ωB97X-D3(BJ)": {"parts": [{"part": "V", "count": 1, "Hirshfeld_charge_e": 0.66, "Hirshfeld_spin": 2.12}, {"part": "O", "count": 1, "distances_Å": {"V–O": 1.593}, "Hirshfeld_charge_e": -0.44, "Hirshfeld_spin": -0.13}, {"part": "OiPr", "count": 1, "distances_Å": {"V–O": 1.834}, "Hirshfeld_charge_e": -0.23, "Hirshfeld_spin": 0.01}], "angles_degrees": {"O–V–O": [155]}, "zero_point_energy_eV": 2.756, "atoms_Å": "V 0.000 0.000 0.000; O 0.636 -1.328 0.610; C 1.562 2.599 -2.343; C 0.112 2.123 -2.370; C -0.204 1.313 -3.625; O -0.163 1.357 -1.223; H 1.786 3.245 -3.207; H 2.246 1.734 -2.371; H 1.763 3.170 -1.423; H -0.550 3.011 -2.349; H -1.251 0.974 -3.611; H 0.448 0.425 -3.677; H -0.045 1.912 -4.536"}}, {"species": "VO(OiPr)⁺", "spin": "doublet", "⟨S²⟩_in_ωB97M-V": 0.76, "spins_relaxed": ["doublet", "quartet"], "starts_relaxed": {"by the learned potential": 24, "by DFT": 4}, "in_ωB97X-D3(BJ)": {"parts": [{"part": "V", "count": 1, "Hirshfeld_charge_e": 1.07, "Hirshfeld_spin": 1.06}, {"part": "O", "count": 1, "distances_Å": {"V–O": 1.536}, "Hirshfeld_charge_e": -0.21, "Hirshfeld_spin": -0.07}, {"part": "OiPr", "count": 1, "distances_Å": {"V–O": 1.696}, "Hirshfeld_charge_e": 0.14, "Hirshfeld_spin": 0.01}], "angles_degrees": {"O–V–O": [119]}, "zero_point_energy_eV": 2.775, "atoms_Å": "V 0.000 0.000 0.000; O 1.453 -0.322 0.379; C 1.735 2.150 -2.096; C 0.263 1.903 -2.359; C -0.038 1.202 -3.672; O -0.288 1.069 -1.284; H 2.133 2.825 -2.869; H 2.309 1.211 -2.138; H 1.893 2.629 -1.118; H -0.316 2.836 -2.279; H -1.115 1.011 -3.785; H 0.513 0.251 -3.746; H 0.284 1.847 -4.503"}}, {"species": "VO(OiPr)⁻", "spin": "quartet", "⟨S²⟩_in_ωB97M-V": 3.78, "spins_relaxed": ["doublet", "quartet"], "electronic_energies_of_other_low_spins_over_this_one_eV": {"doublet": {"ωB97M-V": 0.33, "PBE0-D3(BJ)": 0.47, "r²SCAN-D4": 0.39, "B2GP-PLYP-D3(BJ)": 0.41, "note": "This is a mixture of spins (⟨S²⟩ is 1.55 in ωB97M-V), so the pure doublet's gap may differ much."}}, "starts_relaxed": {"by the learned potential": 40, "by DFT": 6}, "in_ωB97X-D3(BJ)": {"parts": [{"part": "V", "count": 1, "Hirshfeld_charge_e": -0.04, "Hirshfeld_spin": 3.02}, {"part": "O", "count": 1, "distances_Å": {"V–O": 1.639}, "Hirshfeld_charge_e": -0.56, "Hirshfeld_spin": -0.08}, {"part": "OiPr", "count": 1, "distances_Å": {"V–O": 1.893}, "Hirshfeld_charge_e": -0.4, "Hirshfeld_spin": 0.06}], "angles_degrees": {"O–V–O": [140]}, "zero_point_energy_eV": 2.718, "atoms_Å": "V 0.000 0.000 0.000; O 0.474 -1.508 0.432; C 2.460 1.548 -2.332; C 0.956 1.390 -2.590; C 0.685 0.209 -3.530; O 0.263 1.249 -1.398; H 3.023 1.716 -3.268; H 2.848 0.639 -1.841; H 2.636 2.399 -1.655; H 0.608 2.316 -3.107; H -0.398 0.117 -3.714; H 1.026 -0.727 -3.055; H 1.201 0.326 -4.500"}}], "notes_on_the_results": {"doubts": ["ωB97M-V is 0.43 eV from CCSD(T) for e⁻ + VO(OiPr) → V(OiPr) + O⁻ (and over 0.35 eV for the adiabatic ionisation energy, the vertical ionisation energy and 2 more thresholds), so the main value is unsure.", "CCSD(T) is unsure, since its triples move it by 0.89 eV for e⁻ + VO(OiPr) → V(OiPr) + O⁺ + 2 e⁻ (and over 0.6 eV for 4 more thresholds).", "In the reference determinant of CCSD(T), VO⁻ is a mixture of spins (⟨S²⟩ is 2.18, against 2.00 for a pure triplet), which makes CCSD(T) and B2GP-PLYP-D3(BJ) less sure.", "In the reference determinant of B2GP-PLYP-D3(BJ), VO(OiPr)⁺ at the neutral's structure is a mixture of spins (⟨S²⟩ is 0.95, against 0.75 for a pure doublet), which makes B2GP-PLYP-D3(BJ) less sure."]}, "run_times": ["search over shapes, conformers and spins, with the learned potential OrbMol-v2, 3 runs (2 to 13 atoms): 11 to 48 s each on 4 vCPUs (AMD EPYC).", "ωB97X-D3(BJ) relaxations of a neutral species, with its vibrations, and its single points in four functionals and with spin–orbit coupling, and its ions at that structure, its Hartree–Fock orbitals and its dipole in small fields, in PySCF (13 atoms): 1,523 s on 8 vCPUs (AMD EPYC).", "CCSD(T) in a quadruple-zeta basis, in PySCF, 12 runs (12 to 13 atoms): 1,091 to 6,724 s each on 16 vCPUs (AMD EPYC, Intel Xeon).", "search over the ions' shapes, conformers and spins, with the learned potential OrbMol-v2, 3 runs (11 to 13 atoms): 44 to 86 s each on 4 vCPUs (AMD EPYC).", "ωB97X-D3(BJ) relaxations of a cation, with its vibrations, and its single points in four functionals and with spin–orbit coupling, in PySCF (13 atoms): 762 s on 8 vCPUs (AMD EPYC).", "ωB97X-D3(BJ) relaxations of an anion, with its vibrations, and its single points in four functionals and with spin–orbit coupling, in PySCF (13 atoms): 862 s on 8 vCPUs (AMD EPYC).", "ωB97X-D3(BJ) relaxations of a neutral species, with its vibrations, and its single points in four functionals and with spin–orbit coupling, and its ions at that structure, its Hartree–Fock orbitals and its dipole in small fields, in PySCF, 4 runs (1 to 12 atoms): 36 to 3,174 s each on 4 vCPUs (AMD EPYC).", "ωB97X-D3(BJ) relaxations of a cation, with its vibrations, and its single points in four functionals and with spin–orbit coupling, in PySCF, 4 runs (1 to 12 atoms): 7 to 1,439 s each on 4 vCPUs (AMD EPYC).", "ωB97X-D3(BJ) relaxations of an anion, with its vibrations, and its single points in four functionals and with spin–orbit coupling, in PySCF, 4 runs (1 to 12 atoms): 10 to 2,345 s each on 4 vCPUs (AMD EPYC).", "CCSD(T) in a quadruple-zeta basis, in PySCF, 6 runs (1 to 2 atoms): 5 to 96 s each on 4 vCPUs (AMD EPYC, Intel Xeon).", "CCSD(T) in a quadruple-zeta basis, in PySCF, 3 runs (11 atoms): 56 to 615 s each on 8 vCPUs (AMD EPYC)."]}